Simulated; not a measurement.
{"formula": "C8H8N2S", "space_group": "P-1", "property": "band gap under pressure", "method": {"name": "r²SCAN+rVV10, from cells of slightly less and more volume with the shape and atoms relaxed, at 0 K", "program": "dft", "known_error": "In our tests of r²SCAN on nine mostly stiff crystals without moments, the gap's dE/d ln V was on average 1.0 eV from the measured one and its dE/dP 7 meV per GPa, though a soft crystal's error per GPa can be many times that."}, "notes": ["Its molecules, chains or layers are only weakly bound to one another, so the modulus, and any slope per GPa, is rough.", "The remaining notes are on the crystal's structure and ground state.", "In a crystal of molecules, the gap in r²SCAN+rVV10 was typically 35 to 45% narrower than by G₀W₀ in our tests."], "structure": {"cell": {"a": 6.677, "b": 7.496, "c": 7.931, "alpha": 72.67, "beta": 80.84, "gamma": 90.18}, "sites": [["C", "2i", 0.0265, 0.3527, 0.2244], ["C", "2i", 0.0439, 0.6981, 0.5783], ["C", "2i", 0.0832, 0.1935, 0.5435], ["C", "2i", 0.1578, 0.8052, 0.2198], ["C", "2i", 0.2454, 0.8435, 0.0415], ["C", "2i", 0.2829, 0.6958, 0.3403], ["C", "2i", 0.2867, 0.1403, 0.4714], ["C", "2i", 0.4631, 0.6527, 0.251], ["H", "2i", 0.0438, 0.2268, 0.1816], ["H", "2i", 0.0837, 0.5614, 0.8456], ["H", "2i", 0.1748, 0.4287, 0.1854], ["H", "2i", 0.1884, 0.9279, 0.9242], ["H", "2i", 0.2779, 0.0718, 0.3687], ["H", "2i", 0.3516, 0.047, 0.5804], ["H", "2i", 0.3903, 0.2642, 0.4087], ["H", "2i", 0.416, 0.4285, 0.6931], ["N", "2i", 0.0262, 0.1403, 0.7178], ["N", "2i", 0.2219, 0.6443, 0.5212], ["S", "2i", 0.4729, 0.7447, 0.0264]], "relaxed_in": "r²SCAN+rVV10", "starting_structure": "a measured one from the Crystallography Open Database"}, "values": {"gap_slope_with_pressure_meV_per_GPa": -184, "gap_slope_with_log_volume_eV": 1.99, "least_direct_gap_slope_with_log_volume_eV": 1.73, "hydrostatic_bulk_modulus_GPa": 10.8}, "ground_state": {"method": "r²SCAN+rVV10", "program": "dft", "energy_above_hull_meV_per_atom": 224, "band_gap_eV": 2.28, "magnetic_order": "none"}, "notes_on_the_results": {"notes": ["With 2% less and more volume (steps of 0.02 in ln V), and the shape and atoms relaxed, the pressure changes by +0.23 and −0.20 GPa, which is a bulk modulus of 10.8 GPa. Each 1% of volume changes a by 0.34%, b by 0.37% and c by 0.28%, and the angles too.", "The r²SCAN+rVV10 gap changes by −41 meV when squeezed and by +39 meV when stretched, so dE/d ln V is 1.99 eV and dE/dP is −183.8 meV per GPa.", "The least direct gap changes by −36 meV when squeezed and by +34 meV when stretched, so its dE/d ln V is 1.73 eV and its dE/dP is −160.0 meV per GPa.", "The remaining notes are on the crystal's structure and ground state.", "Its volume ends 8% smaller than in the measured structure from which it began. The calculation leaves out thermal and zero-point expansion."]}, "run_times": {"this_property": ["r²SCAN+rVV10 relaxation in a fixed cell, 11 runs (38 atoms, 96 k-points): from 17 s (1 step) to 53 s (7 steps) on 16 vCPUs, summing to 7.1 min.", "r²SCAN+rVV10 single point with band energies, 3 runs (38 atoms, bands at 77 k-points): from 12 s to 24 s (both of those: 30 k-points) on 16 vCPUs (Intel Xeon), summing to 50 s.", "Together these used 2.1 vCPU-hours."]}}